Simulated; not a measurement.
{"formula": "Na2BiScS4", "space_group": "P2/m", "property": "refractive index and optical absorption", "method": {"name": "r²SCAN by independent particles, moved to HSE06's gap, without excitons, local fields, phonons or spin–orbit coupling", "program": "dft", "known_error": "In our tests on 54 crystals with direct gaps over 1.2 eV, it missed the refractive index measured below the gap by 3% on average, while Abbe numbers were about a quarter too high, and absorption near the edge was often only half the measured."}, "notes": ["If p, d or f levels of Bi form a band edge, spin–orbit coupling mixes them, which can brighten a weak or forbidden transition, though not one that parity forbids, and can shrink the spread between polarisations.", "The onsets share the error of HSE06's gap. In our tests on 56 compounds of Tl, Pb or Bi, HSE06 without spin–orbit coupling missed the measured gap by 0.5 eV on average, and was usually too wide.", "Coordinates of k are in the reciprocal axes of the conventional cell.", "The remaining notes are on the crystal's structure and ground state.", "Without spin–orbit coupling, the gap in r²SCAN of a compound of Pb, Bi or Po can be far wider than the real one, as it is in PbTe and Bi₂Te₃.", "With spin–orbit coupling a gap in r²SCAN is usually too narrow, so it needn't be nearer the real one than the gap without."], "caution": "Some of these results are doubtful; see the notes after them.", "structure": {"cell": {"a": 6.835, "b": 3.898, "c": 6.996, "beta": 108.68}, "sites": [["Na", "1a", 0, 0, 0], ["Na", "1e", 0.5, 0.5, 0], ["Bi", "1f", 0, 0.5, 0.5], ["Sc", "1g", 0.5, 0, 0.5], ["S", "2m", 0.2635, 0, 0.7309], ["S", "2n", 0.2757, 0.5, 0.2799]], "relaxed_in": "r²SCAN", "starting_structure": "a calculated one from the Alexandria database"}, "values": {"refractive_index_at_long_wavelengths": 2.56, "electronic_permittivity": 6.53, "refractive_index_at_589_nm": 2.75, "refractive_index_at_589_nm_by_polarisation": {"nearly perpendicular to the ab plane": 2.52, "along b": 2.82, "at 4° from a": 2.91}, "birefringence_at_long_wavelengths": 0.278, "birefringence_at_589_nm": 0.382, "abbe_number": 9.9, "onset_of_direct_absorption_at_1_per_μm_eV": 3.24, "onset_above_band_gap_eV": 0.54, "onset_of_direct_absorption_at_10_per_μm_eV": 3.48, "direct_absorption_at_589_nm_per_μm": 0, "efficiency_of_an_ideal_solar_cell_0.5_μm_thick_by_direct_absorption_percent": 2.3}, "ground_state": {"method": "r²SCAN", "program": "dft", "energy_above_hull_meV_per_atom": 19, "magnetic_order": "none"}, "notes_on_the_results": {"notes": ["Every transition is moved up by 0.63 eV, which makes the least direct gap 2.87 eV, as in HSE06. The band gap in HSE06 is 2.71 eV, and without phonons nothing is absorbed between the two.", "The transition across r²SCAN's least direct gap, at the zone-boundary point k = (0.5, 0, −0.5), is forbidden or nearly so: its Kane energy 2|p|²/m is under 0.01 eV. The first transition at that point whose mean Kane energy is 1 eV or more lies 0.74 eV higher.", "Direct absorption that is under 1 per μm, but can still matter in a thick piece, begins at the least direct gap of 2.87 eV.", "Some polarisation reaches 1 per μm at 3.21 eV, and at 3.53 eV all of them do, a spread of 0.32 eV. The first polarisation lies along b and the last nearly perpendicular to the ab plane, 90° apart.", "Up to 10 eV, the mean ε₂, smoothed by 0.1 eV, has peaks of 8.2 at 3.7 eV, 13 at 5.0 eV and 4.5 at 9.3 eV.", "Sunlight (AM1.5G) offers 3.9 mA/cm² above the band gap of 2.71 eV, of which a film 500 nm thick on a mirror, with no reflection at its front, absorbs 1.1 by direct transitions. With only the radiative loss of a perfect absorber with that gap, a film's efficiency would be 2.3%.", "Spin–orbit coupling, which is left out, narrows the least direct gap by 0.56 eV, and may move the onsets by as much. The Abbe number would be lower, with the edge so near to blue light. A solar cell's efficiency could be far from this one."]}, "run_times": {"this_property": ["HSE06 single point with band energies (8 atoms, 54 k-points, bands at 7 k-points): 17 s on 16 vCPUs (Intel Xeon).", "r²SCAN single point with independent-particle optics (8 atoms, 96 k-points, 24-point k-mesh for the optics, 73 bands, k·p interpolation between the k-points): 24 s on 4 vCPUs (AMD EPYC).", "r²SCAN single point with independent-particle optics (8 atoms, 96 k-points, 1 k-point for the optics, 19 empty bands): 9 s on 4 vCPUs (AMD EPYC).", "Together these used 6.7 vCPU-minutes."]}}